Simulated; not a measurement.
{"subject": "Segregation of Zn to the coincidence interface of Mo(110) with TiN(001)", "series": ["Guests at the coincidence interface of Mo(110) with TiN(001), in which the guest changes", "Zn at the interfaces of Mo (bcc), in which the other material or the faces that meet changes"], "method": "Plane-wave PAW r²SCAN, at a cutoff of 510 eV, with no spin–orbit coupling, zero-point energy or entropy. The periodic cell has 150 sites and one guest for every 0.84 nm² of the interface, 8.2 Å from its images. Its size is fixed, and its second interface, whose atoms are held, is 13.4 Å away across the Mo. The learned potential PET-MAD proposed forms at the interface from 26 starts. r²SCAN relaxed 6 of those forms, mostly the likeliest to be lowest. The perfect crystal, in a cell of 128 sites, was searched likewise. The starts had the guest both on sites and in holes, and an atom that it replaces goes to the perfect crystal. A guest beside a vacancy wasn't tried, and a large one may lie lower there. Nor was it tried on the sites of the TiN or inside that, where it may lie lower. Relaxations ran to 0.015 eV/Å, looser than the program's default, on 5 k-points with a Gaussian smearing of 0.25 eV. Each energy is a single point on 30 k-points, at a smearing of 0.15 eV, with a search for lower electronic states, extrapolated to no smearing. In those the program solves a few k-points and interpolates to the rest, which isn't its default, and the search's trials take a coarser mesh. The other cells' meshes are about as dense. The other methods are such single points on r²SCAN's lowest structures, scaled to their own volume of Mo: PBEsol (480 eV, lengths × 0.9932) and RPBE (480 eV, lengths × 1.008). Neighbours are an element's atoms up to 1.25 times as far as its nearest. A segregation energy is a form's energy less that of the guest's lowest form in the perfect crystal, so a negative one means that the interface binds it. Whether the guest would dissolve or precipitate isn't tested.", "known_errors": "In our tests on 6 cases at interfaces, twice the area moved the lowest segregation energy by 0.04 eV on average (8% of the mean size, and at most 0.11 eV), and the change in the work of separation by 0.07 eV on average (8% of the mean size, and at most 0.18 eV). Harder searches on other potentials found a form over 0.05 eV lower, in the bulk or at the interface, in none of 20 random cases, and on the faces in 4 of 20. None of those tests had a compound wire or SiO2. ", "lab_check": "Too few measurements could be compared to pass or fail our segregation energies at interfaces. Against the only one, a loosely measured enthalpy at Al's interface with Al₂O₃, r²SCAN bound the guest too weakly, by 57% of the measured size.", "clean_interface": {"method": "r²SCAN", "surface_cells_of_wire_and_partner": [12, 10], "angle_between_their_shortest_lattice_vectors_deg": 26.2, "wire_strain_percent": 0, "partner_principal_strains_percent": [-1.9, -4.1], "wire_thickness_A": 13.4, "partner_thickness_A": 8.8, "wire_atoms_in_a_full_layer": 12, "wire_atoms_added_at_the_interface": -2, "wires_outer_layers": [{"atoms": 10, "spacing_from_the_partners_first_layer_A": 2.15}], "pairs_across_the_interface": {"Mo-N": {"shortest_A": 2.19, "within_2.7_A": {"pairs_per_nm2": 11.9, "mean_A": 2.21}}, "Mo-Ti": {"shortest_A": 2.7, "within_3.77_A": {"pairs_per_nm2": 47.5, "mean_A": 2.96}}}, "parted_face": "The faces keep the interface's own arrangement or number of atoms, so they aren't both perfect.", "work_of_adhesion_against_a_perfect_face_J_m2": 2.2, "work_of_parting_one_layer_within_the_wire_J_m2": 5.0, "found_by": "learned potentials' searches over translations and the number of the wire's atoms, with the lowest forms relaxed in r²SCAN. The orientation and termination were chosen, and the interface was kept sharp."}, "in_the_perfect_crystal": [{"form": "in place of Mo", "r²SCAN": {"site_without_the_guest": {"neighbours": "14 Mo at a mean 2.91 Å", "Voronoi_volume_A3": 15.6}, "guest_to_neighbours_A": {"Mo": [2.76, 2.76, 2.76, 2.76, 2.76, 2.76, 2.76, 2.76, 3.11, 3.11, 3.11, 3.11, 3.11, 3.11]}, "guest_Voronoi_volume_A3": 15.9, "largest_move_of_the_host_A": 0.04, "guest_Bader_charge_e": -0.14}}], "at_the_interface": [{"form": "interstitial, 1.6 Å from the plane", "such_places_per_nm2": 1.19, "r²SCAN": {"nearest_site_of_the_clean_cell_A": 2.13, "guest_to_neighbours_A": {"Mo": [2.5, 2.5, 2.5, 2.51, 2.59, 2.59, 2.77, 2.77], "Ti": [2.55], "N": [3.35, 3.36, 3.38, 3.39]}, "guest_Voronoi_volume_A3": 13.7, "largest_move_of_the_host_A": 0.39, "guest_Bader_charge_e": -0.74, "segregation_energy_eV": -0.63}}, {"form": "interstitial, 1.6 Å from the plane", "such_places_per_nm2": 2.37, "r²SCAN": {"nearest_site_of_the_clean_cell_A": 1.96, "guest_to_neighbours_A": {"Mo": [2.44, 2.45, 2.51, 2.58, 2.58, 2.61, 2.68, 2.93], "Ti": [2.57], "N": [3.25, 3.37, 3.42, 3.44]}, "guest_Voronoi_volume_A3": 13.7, "largest_move_of_the_host_A": 0.51, "guest_Bader_charge_e": -0.73, "segregation_energy_eV": -0.31}}, {"form": "in place of Mo, 1.1 Å from the plane", "such_places_per_nm2": 2.37, "r²SCAN": {"site_without_the_guest": {"neighbours": "1 N at a mean 2.19 Å, 7 Mo at a mean 2.89 Å and 4 Ti at a mean 2.94 Å", "Voronoi_volume_A3": 16.6}, "guest_to_neighbours_A": {"N": [2.24], "Mo": [2.66, 2.76, 2.76, 2.85, 2.88, 3.02], "Ti": [2.73, 2.98, 2.99, 3.23]}, "guest_Voronoi_volume_A3": 17.2, "largest_move_of_the_host_A": 0.18, "guest_Bader_charge_e": -0.14, "segregation_energy_eV": -0.3}}, {"form": "in place of Mo, 1.0 Å from the plane", "such_places_per_nm2": 2.37, "r²SCAN": {"site_without_the_guest": {"neighbours": "1 N at a mean 2.22 Å, 7 Mo at a mean 2.87 Å and 4 Ti at a mean 2.95 Å", "Voronoi_volume_A3": 16.0}, "guest_to_neighbours_A": {"N": [2.45], "Mo": [2.52, 2.69, 2.83, 2.94, 2.96, 2.98, 3.01], "Ti": [2.69, 2.88, 3.26]}, "guest_Voronoi_volume_A3": 16.2, "largest_move_of_the_host_A": 0.1, "guest_Bader_charge_e": -0.17, "segregation_energy_eV": -0.24}}, {"form": "in place of Mo, 1.1 Å from the plane (the roomiest site)", "such_places_per_nm2": 2.37, "r²SCAN": {"site_without_the_guest": {"Voronoi_volume_A3": 17.2}, "guest_to_neighbours_A": {"N": [2.28], "Mo": [2.64, 2.76, 2.8, 2.94, 2.94, 3.04], "Ti": [2.75, 2.99, 3.06, 3.24]}, "guest_Voronoi_volume_A3": 17.5, "largest_move_of_the_host_A": 0.16, "guest_Bader_charge_e": -0.12, "segregation_energy_eV": -0.12}}, {"form": "in place of Mo, 3.2 Å from the plane", "such_places_per_nm2": 2.37, "r²SCAN": {"site_without_the_guest": {"neighbours": "12 Mo at a mean 2.88 Å", "Voronoi_volume_A3": 16.6}, "guest_to_neighbours_A": {"Mo": [2.73, 2.74, 2.75, 2.75, 2.75, 2.77, 2.78, 2.92, 3.1, 3.11, 3.15, 3.21]}, "guest_Voronoi_volume_A3": 17.4, "largest_move_of_the_host_A": 0.26, "guest_Bader_charge_e": -0.12, "segregation_energy_eV": -0.11}}], "lowest_form": {"segregation_energy_eV": {"r²SCAN": -0.63, "PBEsol": -0.71, "RPBE": -0.49}, "agreement": "The methods agree on the sign. In r²SCAN, PBEsol and RPBE the interface binds the guest. They span 0.22 eV, or 31% of the largest."}, "cohesion": {"method": "The cell is parted between its two materials by 13 Å of vacuum, with a dipole correction, and relaxed. The change in the work of separation is the guest's energy on the faces less that in its lowest form at the interface (Rice and Wang's measure), so a positive one strengthens it and a negative one embrittles it. This is ideal brittle parting, with no plasticity, and it matters only as far as the guest gathers there. r²SCAN relaxed 5 of the potential's forms on the faces. The two materials stay joined at the cell's second interface.", "lab_check": "This sort missed its lab check, of the sign of a guest's effect on adhesion. With the guest in the lowest form that counted on either face, r²SCAN (in some cases r²SCAN+rVV10) had the right sign in 12 of 13 cases where it lowers a measured adhesion, and in 6 of 11 where it raises one (3 of 11 before we found values on oxides' faces unsound, and stopped counting them). With the guest kept on the wire's face those were 9 of 13 and 9 of 11. Most of the measurements are loose, and a bare face can be far more reactive than a real one.", "doubts": ["Some of these results are doubtful; see the notes after them."], "with_the_guest_on_the_face_of_the_wire": {"form": "added, in the outermost plane of the face of Mo", "r²SCAN": {"guest_to_neighbours_A": {"Mo": [2.72, 2.76, 2.77, 2.78, 2.86, 2.89, 3.06, 3.09, 3.1]}, "largest_move_of_the_host_A": 0.12, "guest_Bader_charge_e": -0.32, "change_in_work_function_eV": 0.14, "segregation_energy_eV": -2.27}, "change_in_work_of_separation_eV_per_guest": {"r²SCAN": -1.65, "PBEsol": -1.57, "RPBE": -1.64}, "at_this_coverage": {"r²SCAN": {"J_m2": -0.31, "percent_of_the_clean_work": -10.6}}, "agreement": "The methods agree on the sign. In r²SCAN, PBEsol and RPBE it lowers the work of separation of the interface. They span 0.08 eV, or 5% of the largest."}, "with_the_guest_on_the_face_of_the_other_material": {"form": "added, 2.8 Å beyond the outermost plane of the face of TiN", "r²SCAN": {"guest_to_neighbours_A": {"Ti": [2.94], "N": [3.45, 3.46, 3.48, 3.49]}, "largest_move_of_the_host_A": 0.03, "guest_Bader_charge_e": -0.01, "change_in_work_function_eV": 0.06, "segregation_energy_eV": 0.75}, "change_in_work_of_separation_eV_per_guest": {"r²SCAN": 1.38, "PBEsol": 1.55, "RPBE": 0.74}, "at_this_coverage": {"r²SCAN": {"J_m2": 0.26, "percent_of_the_clean_work": 8.8}}, "agreement": "The methods agree on the sign. In r²SCAN, PBEsol and RPBE it raises the work of this parting, which isn't the easiest. They span 0.81 eV, or 52% of the largest."}, "notes_on_the_results": {"doubts": ["Relaxed again without the guest, the host of the form on the Mo ends in another form, 1.51 eV below the clean parted cell in r²SCAN. The guest's energies there count from that host. If it takes that form only once the guest has gone, they're too high by as much.", "So its faces are metastable, and the value of a guest that disturbs them is unsure by up to about 1.6 eV."]}}, "structure": {"about": "The lowest form at the interface, relaxed in r²SCAN, in Å, from the guest outwards. The interface is normal to z.", "cell": [[8.186, 0.0, 0.0], [1.819, 10.29, 0.0], [0.0, 0.0, 22.202]], "atoms": "Zn 0.00 0.00 0.00; Mo -0.47 2.39 0.57; Mo 0.50 -2.39 0.55; Mo -1.01 -1.43 -1.79; Mo 1.02 1.44 -1.78; Ti 0.00 0.00 2.55; Mo -2.54 0.00 0.48; Mo 2.54 0.02 0.48; Mo 1.78 -1.25 -1.70; Mo -1.78 1.27 -1.70; N -2.06 0.00 2.64; N 2.07 0.01 2.64; N 0.08 -2.06 2.67; N -0.07 2.07 2.68; Ti -1.99 -2.06 2.63; Ti 2.00 2.06 2.64; Mo 0.00 0.01 -3.93; Ti 2.12 -2.08 2.70; Ti -2.11 2.09 2.70; Mo -3.66 -1.26 -1.71; Mo -0.02 -3.89 -1.66; Mo 3.66 1.28 -1.71; Mo 0.03 3.91 -1.67; Mo -1.70 -4.07 0.61; Mo 1.71 4.07 0.61; N 0.00 0.00 4.75; Mo 0.91 -2.58 -3.92; Mo -0.90 2.59 -3.91; Mo -2.73 0.01 -3.93; Mo 2.73 0.00 -3.93; Ti -4.09 0.01 2.71; Mo -4.27 -2.38 0.52; Mo 4.29 2.39 0.52; Mo 2.73 -3.79 -1.68; Mo -2.72 3.81 -1.68; Ti 0.11 -4.14 2.77; Ti -0.10 4.15 2.77; Mo -1.98 4.55 0.64; Mo 2.00 -4.55 0.64; Mo -1.83 -2.58 -3.95; Mo 1.83 2.59 -3.95; Mo -2.83 -3.90 -1.72; Mo 2.84 3.91 -1.72; Ti -2.04 0.00 4.78; Ti 2.05 0.01 4.78; Ti 0.06 -2.04 4.81; Ti -0.05 2.05 4.81; N -4.04 -2.07 2.72; N 4.04 2.08 2.72; N -1.94 -4.09 2.77; N 1.95 4.10 2.77; N 2.15 -4.14 2.81; N -2.14 4.15 2.81; N -1.99 -2.05 4.79; N 2.00 2.06 4.79; N 2.10 -2.05 4.84; N -2.09 2.06 4.84; Mo 3.61 -2.56 -3.93; Mo -3.61 2.58 -3.93; N -4.09 0.01 4.83; Mo -0.90 -1.28 -6.15; Mo 0.91 1.30 -6.15; Ti -4.00 -4.10 2.78; Ti 4.01 4.11 2.78; N 0.10 -4.11 4.89; N -0.09 4.12 4.89; Mo -0.91 -5.14 -3.90; Mo 1.80 -1.27 -6.15; Mo -1.80 1.29 -6.15; Ti -4.04 -2.06 4.83; Ti 4.05 2.07 4.83; Ti -1.94 -4.10 4.87; Ti 1.95 4.11 4.87; Mo 1.82 -5.14 -3.92; Ti 2.14 -4.12 4.90; Ti -2.13 4.13 4.90; Ti 0.00 0.01 6.95; Mo -3.62 -1.28 -6.14; Mo 3.63 1.29 -6.13; Mo -0.01 -3.85 -6.14; N -2.04 0.00 6.96; N 2.05 0.01 6.96; N 0.05 -2.05 6.96; Mo 0.01 3.87 -6.15; N -0.04 2.06 6.96; Mo -3.64 -5.14 -3.92; Ti -2.00 -2.04 6.97; N -3.99 -4.11 4.90; Ti 2.01 2.05 6.97; N 4.00 4.12 4.90; Ti 2.10 -2.04 7.02; Ti -2.09 2.05 7.02; Mo 2.73 -3.85 -6.13; Mo -2.73 3.86 -6.13; Mo -2.72 -3.86 -6.14; Mo 2.73 3.87 -6.14; Ti -4.09 0.01 7.00; Ti 0.10 -4.10 7.05; Ti -0.09 4.11 7.04; N -4.05 -2.05 7.01; N 4.05 2.06 7.01; N -1.95 -4.11 7.02; N 1.96 4.12 7.02; Mo 0.00 0.01 -8.43; N 2.14 -4.11 7.05; N -2.14 4.12 7.06; Mo -2.72 0.05 -8.34; Mo 2.72 -0.03 -8.34; Mo 0.92 -2.59 -8.38; Mo -0.91 2.61 -8.38; Mo -1.79 -2.57 -8.40; Mo 1.79 2.58 -8.40; N 0.00 0.01 8.97; Ti -4.00 -4.10 7.03; Ti 4.01 4.11 7.03; Ti 0.06 -2.00 9.09; Ti -0.05 2.01 9.09; Ti -2.08 -0.05 9.14; Ti 2.08 0.06 9.14; Mo 3.63 -2.54 -8.32; Mo -3.63 2.55 -8.32; N -1.99 -2.05 9.02; N 2.00 2.06 9.02; N 2.07 -2.00 9.18; N -2.07 2.01 9.18; Mo -0.91 -5.14 -8.40; Mo 1.79 -5.13 -8.34; N -4.09 0.01 9.14; N 0.08 -4.08 9.22; N -0.08 4.09 9.22; Ti -1.93 -4.09 9.14; Ti 1.94 4.10 9.14; Ti 2.10 -4.14 9.20; Ti -2.09 4.15 9.20; Ti -4.08 -2.10 9.24; Ti 4.09 2.11 9.24; Mo -3.60 -5.14 -8.34; Mo -0.93 -1.27 -10.51; Mo 0.94 1.29 -10.51; N -3.99 -4.10 9.22; N 4.00 4.11 9.22; Mo 1.80 -1.39 -10.67; Mo -1.79 1.41 -10.67; Mo -3.58 -1.21 -10.46; Mo 3.59 1.22 -10.46; Mo 2.80 -3.84 -10.42; Mo -2.79 3.85 -10.42; Mo 0.01 -3.91 -10.78; Mo 0.00 3.93 -10.78; Mo -2.80 -3.84 -10.49; Mo 2.80 3.86 -10.49"}, "run_times": ["relaxations with the learned potential PET-MAD, which propose the guest's sites, 3 runs (128 to 150 atoms): 49 to 206 s each on 16 vCPUs (AMD EPYC, Intel Xeon).", "r²SCAN relaxation, 13 runs (128 to 151 atoms): 151 to 1,155 s each on 8 vCPUs (AMD EPYC, Intel Xeon).", "r²SCAN single point, with a search for lower electronic states, in the DFT code, 2 runs (128 to 150 atoms): 35 to 75 s each on one H200.", "r²SCAN single point, with a search for lower electronic states, in the DFT code, 3 runs (128 to 151 atoms): 738 to 4,345 s each on 16 vCPUs (AMD EPYC, Intel Xeon).", "PBEsol stresses of the perfect crystal, for its lattice, in the DFT code (1 atoms): 5 s on 16 vCPUs (AMD EPYC).", "PBEsol single point, with a search for lower electronic states, in the DFT code, 6 runs (128 to 151 atoms): 28 to 50 s each on one H100.", "PBEsol single point, with a search for lower electronic states, in the DFT code (128 atoms): 269 s on 16 vCPUs (AMD EPYC).", "RPBE stresses of the perfect crystal, for its lattice, in the DFT code (1 atoms): 4 s on 16 vCPUs (AMD EPYC).", "RPBE single point, with a search for lower electronic states, in the DFT code, 6 runs (128 to 151 atoms): 25 to 53 s each on one H100.", "RPBE single point, with a search for lower electronic states, in the DFT code (128 atoms): 164 s on 16 vCPUs (AMD EPYC).", "r²SCAN single point, with a search for lower electronic states, in the DFT code, 9 runs (150 to 151 atoms): 42 to 97 s each on one H100.", "PBEsol single point, with a search for lower electronic states, in the DFT code, 2 runs (150 atoms): 24 to 35 s each on one H200.", "RPBE single point, with a search for lower electronic states, in the DFT code, 2 runs (150 atoms): 24 to 41 s each on one H200.", "r²SCAN relaxation (150 atoms): 21 s on one H200.", "r²SCAN relaxation, 7 runs (149 to 151 atoms): 16 to 53 s each on one H100."]}